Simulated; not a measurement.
{"formula": "Li4InSbO6", "space_group": "C2", "property": "relaxed structure and formation energy", "method": {"name": "r²SCAN", "program": "dft", "known_error": "On oxides and halides in our tests, it missed measured formation enthalpies by 0.07 eV per atom and volumes by 1% on average. Its competing phases and elements may have used any of our builds. Put on one zero, their energies agreed within 0.13 meV per atom in nine of ten, but about one magnetic run in fifty ended in another state."}, "notes": ["A learned potential took the relaxation's first steps, and DFT finished it. No distortion of lower symmetry was looked for, except any that an order of spins or orbitals brings, so the crystal may be unstable against one.", "The values with spin–orbit coupling rest on a further run, with no atom moved. All the others leave it out.", "The hull is built from a list of measured and predicted phases of these elements, in the same method. Most of those were relaxed by a learned potential and then loosely by DFT, which in a few left the potential's cell as it was.", "A label such as Li1 counts that element's sites, in the structure's order.", "Our list of phases has no other structure of this formula, so none was compared.", "The gap in r²SCAN is typically 20 to 30% too narrow, by our tests."], "values": {"formation_energy_eV_per_atom": -2.003, "energy_above_hull_meV_per_atom": 0, "cohesive_energy_eV_per_atom": 4.36, "band_gap_eV": 3.83, "gap_is_direct": false, "least_direct_gap_eV": 4.03, "density_g_per_cm3": 4.98, "volume_Å3_per_atom": 10.02, "magnetic_order": "none", "formation_energy_with_spin_orbit_eV_per_atom": -1.999, "band_gap_with_spin_orbit_eV": 3.83, "least_direct_gap_with_spin_orbit_eV": 4.03, "dimensions_of_bonding": 3, "is_polar": true, "nearest_neighbours_Å": {"Sb–O": 1.99, "Li–O": 2.08, "In–O": 2.16}, "neighbours": {"Li1, Li2 and Li4": "6 O at 2.09 to 2.32 Å [LiO₆ octahedron, uneven bonds, angles 81 to 102°]", "Li3": "6 O (2 at 2.08, 2 at 2.11 and 2 at 2.41 Å) [LiO₆ octahedron, uneven bonds, angles 83 to 96°]", "In": "6 O (4 at 2.16 and 2 at 2.17 Å) [InO₆ octahedron, angles 81 to 95°]", "Sb": "6 O (2 at 1.99, 2 at 2.00 and 2 at 2.01 Å) [SbO₆ octahedron]", "O1, O2 and O3": "1 Sb at 1.99 to 2.01 Å, 4 Li at 2.08 to 2.41 Å and 1 In at 2.16 to 2.17 Å"}, "shortest_distances_of_other_pairs_Å": {"Li–Li": 2.94, "Li–Sb": 2.96, "Li–In": 3.03, "In–Sb": 3.07}, "lowest_mixture_of_other_formulas": [{"formula": "Li3SbO4", "space_group": "P2/c", "share_of_atoms": 0.667, "formation_energy_eV_per_atom": -2.022, "structure_is_from": "the Materials Project"}, {"formula": "LiInO2", "space_group": "I4_1/amd", "share_of_atoms": 0.333, "formation_energy_eV_per_atom": -1.95, "structure_is_from": "the Materials Project"}], "energy_above_that_mixture_meV_per_atom": -5}, "structure": {"cell": {"a": 5.321, "b": 9.222, "c": 5.211, "beta": 109.87}, "sites": [["Li", "2a", 0, 0, 0], ["Li", "2a", 0, 0.3188, 0], ["Li", "2a", 0, 0.6411, 0], ["Li", "2b", 0, 0.155, 0.5], ["In", "2b", 0, 0.8214, 0.5], ["Sb", "2b", 0, 0.4877, 0.5], ["O", "4c", 0.2311, 0.4871, 0.2689], ["O", "4c", 0.2274, 0.6432, 0.7382], ["O", "4c", 0.2345, 0.3362, 0.7363]], "relaxed_in": "r²SCAN", "before_relaxation": {"source": "a calculated one from the Open Quantum Materials Database", "space_group": "C2", "cell": {"a": 5.332, "b": 9.214, "c": 5.21, "beta": 110.16}, "sites": [["Li", "2a", 0, 0, 0], ["Li", "2a", 0, 0.3191, 0], ["Li", "2a", 0, 0.6466, 0], ["Li", "2b", 0, 0.156, 0.5], ["In", "2b", 0, 0.823, 0.5], ["Sb", "2b", 0, 0.4889, 0.5], ["O", "4c", 0.2308, 0.4899, 0.2664], ["O", "4c", 0.2318, 0.6451, 0.7419], ["O", "4c", 0.2358, 0.336, 0.7407]]}}, "notes_on_the_results": {"notes": ["Through their 6 O, Li1 to Li3 each share edges with 8 Li, 2 In and 2 Sb, and corners with 2 Li (Li–O–Li 171 to 174°), 2 In and 2 Sb. Through its 6 O, Li4 shares edges with 6 Li, 3 In and 3 Sb, and corners with 6 Li (Li–O–Li 171 to 174°). Through its 6 O, In shares edges with 9 Li and 3 Sb, and corners with 6 Li. Through its 6 O, Sb shares edges with 9 Li and 3 In, and corners with 6 Li.", "The formation energy is relative to bcc Li, tetragonal In, rhombohedral Sb and O₂ molecules.", "The relaxed crystal is itself among the listed phases, one from OQMD.", "No moments survive from a start with parallel spins.", "The band gap is indirect, from a point near k = (0.47, 0, −0.61) to Γ. The least direct gap lies at Γ. Here k is in the reciprocal axes of the conventional cell."]}, "run_times": {"relaxation_and_ground_state": ["The learned potential PET-MAD, first guess at the structure, which DFT may not use (12 atoms): 11 s on 4 vCPUs (AMD EPYC).", "r²SCAN single point, 3 runs (12 atoms): from 5 s (60 k-points) to 22 s (288 k-points) on 4 vCPUs (Intel Xeon), summing to 41 s.", "r²SCAN relaxation (12 atoms, 80 k-points, 5 steps): 16 s on 4 vCPUs (Intel Xeon).", "r²SCAN single point with band energies (12 atoms, 80 k-points, bands at 150 k-points): 11 s on 16 vCPUs (Intel Xeon).", "r²SCAN single point with band energies (12 atoms, 80 k-points, bands at 20 k-points): 8 s on 4 vCPUs (Intel Xeon).", "r²SCAN+SOC single point with band energies (12 atoms, 60 k-points, bands at 12 k-points): 20 s on 16 vCPUs (Intel Xeon).", "Together these used 13 vCPU-minutes."]}}